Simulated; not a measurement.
{"step": "CHCHCCHCH* → CHCHCCHC* + H*", "face": "NiAl(100)", "about": "Part of a network of reactions for the thermal atomic layer deposition of NiAl on itself. The slab was cut from the crystal at rev-vdW-DF2's lattice (a = 2.881 Å), and is 8.6 Å thick, with its lowest 57% of atoms held and Al outermost. In rev-vdW-DF2 its surface energy is 26% above that of the lowest face that was tried, (110), at chemical potentials midway between those of the film's equilibria with its two neighbouring solids. In rev-vdW-DF2's tests of this slab with Cl, CO and an adatom, a finer k-mesh than the energies' moved an energy of adsorption by up to 0.02 eV (1.4%), a wider cell (where the site was the same) by 0.007 eV (0.4%), and more held layers by 0.03 eV (1.9%), where the percentages are of those energies' mean size.", "method": "Plane-wave PAW DFT in our DFT code. rev-vdW-DF2 made the structures and vibrations, from starts that learned potentials proposed, and r²SCAN+rVV10, optB88-vdW and RPBE are single points on those structures. optB88-vdW is close kin to rev-vdW-DF2, so their agreement shows little, and RPBE has no dispersion, so it binds large fragments too weakly. A star marks what is adsorbed. Each fragment is alone in its cell on a clean face, where a film that grows is crowded and rough. Energies are electronic, with no zero-point energy unless they say so. The slab is Al48Ni36, with its lowest 48 atoms held, in a cell of 1.00 nm² by 25 Å, with a dipole correction. Its k-mesh is 2×2 shifted for structures and 3×3 shifted for energies, which are extrapolated from a Gaussian smearing of 0.2 eV. Each energy had a search for lower electronic states. rev-vdW-DF2's also tested for a magnet, and the other methods have spin only where it found one. Wavenumbers are with the slab held still, so by the reduced mass the stretch of a bond to one of its atoms is too low, by up to about half where that atom is much the lighter. Reactants and products are each at their lowest found, and apart, from runs that aren't among those timed here. Atoms count as bonded within 1.22 times the sum of their covalent radii plus 0.1 Å, and hollows of different stacking aren't told apart.", "search": "The learned potential PET-MAD began 18 scans and 40 guesses with the bonds half made, and refined the lowest, which it also tried at 24 other places. Another learned potential climbed from 32 copies of the lowest tops. DFT tried 2 of the lowest paths, and a lower one may exist. Moves between sites and conformers are taken to be faster than the step. One calculator jumped between all these structures, which is the likely cause of any warning on its trajectory's energy.", "known_errors": ["Against 15 barriers of small molecules on Ru, Rh, Ir and NiAl, derived from measurements (three are those of functionals that match molecular beams, one of them RPBE), the mean absolute error was 0.41 eV (46% of the mean size) in rev-vdW-DF2, 0.50 (55%) in r²SCAN+rVV10, 0.35 (39%) in optB88-vdW and 0.16 (18%) in RPBE. On average rev-vdW-DF2 put the 7 from the gas 0.56 eV (77%) too low, the 5 splittings on the surface 0.29 eV (31%) too low and the 3 recombinations 0.28 eV (22%) too high. In rev-vdW-DF2, 29 differences between them of over 0.2 eV (0.87 on average) were 58% off, and 86% had the right sign. So rev-vdW-DF2 missed our pass mark (0.2 eV and 25%, with differences under 50% off and 85% right in sign). RPBE met it. Trends between faces are barely tested. No measured case had a halogen, a precursor or a large ligand, or was on Mo or a silicide.", "A random 162 steps were searched again on PET-MAD alone, about three times as hard and from another seed. In rev-vdW-DF2 its top was over 0.1 eV lower (about 14% of a typical barrier) in 24, and that much higher in 11. Only 10 of the lower ones were converged saddles that lead to the products, and those were at most 0.5 eV lower.", "As a test of the program alone, VASP made r²SCAN+rVV10 single points on the same structures for 1099 steps of smaller fragments without spin. Its barriers differed from our DFT code's by a mean 0.004 eV (0.6% of their mean size), and by at most 0.03."], "outcome": "The top is a saddle that was converged on DFT's forces, with a negative curvature along its mode. DFT relaxations from its two sides gave the structures before and after it. Those could stop at 0.05 eV/Å, so either may be a shelf and no true minimum.", "top_above_the_reactants_eV": {"rev-vdW-DF2": 2.07, "r²SCAN+rVV10": 2.15, "optB88-vdW": 2.13, "RPBE": 2.26, "range": "0.19 eV, 9% of their mean size (0.08 eV without RPBE)"}, "reaction_energy_eV": {"rev-vdW-DF2": 0.93, "r²SCAN+rVV10": 0.98, "optB88-vdW": 0.89, "RPBE": 1.02, "range": "0.13 eV, 14% of their mean size (0.09 eV without RPBE)", "signs": "agree"}, "rates": {"about": "By transition-state theory, at kT/h over the highest in free energy of the top and the two sides, with no tunnelling, diffusion or count of equivalent paths. Where two fragments meet, a constant is per site, and is to be multiplied by both coverages. The adsorbate's atoms vibrate harmonically on a rigid slab, with imaginary modes and those under 50 cm⁻¹ raised to that, which understates the entropy of what is loosely bound.", "°C": [200, 300, 400], "forward": {"rev-vdW-DF2_zero_point_change_to_the_top_eV": -0.16, "rev-vdW-DF2_prefactor_over_the_top_at_300_°C_per_s": "7.5e+12", "log10_rate_constant_per_s": {"rev-vdW-DF2": [-7.5, -3.9, -1.3], "r²SCAN+rVV10": [-8.4, -4.6, -1.9], "optB88-vdW": [-8.1, -4.4, -1.8], "RPBE": [-9.5, -5.5, -2.7], "range": [2.0, 1.6, 1.4], "range_without_RPBE": [0.9, 0.7, 0.6]}}, "backward": {"rev-vdW-DF2_zero_point_change_to_the_top_eV": -0.02, "rev-vdW-DF2_prefactor_over_the_top_at_300_°C_per_s": "5.2e+12", "log10_rate_constant_per_s": {"rev-vdW-DF2": [0.8, 2.9, 4.4], "r²SCAN+rVV10": [0.5, 2.7, 4.2], "optB88-vdW": [-0.2, 2.1, 3.7], "RPBE": [-0.2, 2.0, 3.7], "range": [1.0, 0.9, 0.7], "range_without_RPBE": [1.0, 0.8, 0.7]}}}, "in_rev-vdW-DF2": {"apart": {"CHCHCCHCH*": "C to 2 Al (×3)", "CHCHCCHC*": "C to 2 Al (×3); C to 1 Al", "H*": "H to 1 Al"}, "along_the_path": {"before": {"eV_against_the_top_on_the_structures_mesh": -2.11, "parting_C8–H9_Å": 1.1, "bonded": "C to 2 Al (×3)"}, "top": {"eV_against_the_top_on_the_structures_mesh": 0.0, "parting_C8–H9_Å": 1.65, "bonded": "C to 2 Al (×2); C to 1 Al; C to 3 Al and 1 Ni; H to 1 Al"}, "after": {"eV_against_the_top_on_the_structures_mesh": -0.58, "parting_C8–H9_Å": 2.83, "bonded": "C to 2 Al (×2); C to 1 Al; C to 3 Al and 1 Ni; H to 1 Al"}}, "at_the_top": {"bonds_to_the_slab_Å": {"C1–Al(s)": [2.02, 2.15], "C5–Al(s)": [2.01, 2.29], "C6–Al(s)": [2.16], "C8–Al(s)": [1.92, 2.29, 2.37], "C8–Ni(s)": [2.25], "H9–Al(s)": [1.66]}, "own_bonds_Å": {"C1–H2": 1.1, "C1–C3": 1.42, "C3–H4": 1.1, "C3–C5": 1.41, "C5–C6": 1.44, "C6–H7": 1.1, "C6–C8": 1.43}, "bader_charge_e": -3.85, "bader_charges_e": {"C1": -1.11, "H2": 0.01, "C3": -0.05, "H4": 0.02, "C5": -0.82, "C6": -0.32, "H7": 0.03, "C8": -1.13, "H9": -0.47}, "work_function_eV": {"clean": 4.22, "with_it": 4.12}, "d_band_centre_of_the_bonded_atoms_when_clean_eV": -1.98, "largest_move_of_a_slab_atom_Å": 0.27, "wavenumbers_cm-1": "927i 183 197 266 301 326 354 385 447 464 530 619 703 763 772 863 1018 1137 1140 1213 1225 1327 1392 1611 2937 2953 2991", "structure_Å": "C1 0.00 0.00 1.65; H2 0.80 -0.37 2.31; C3 -0.91 0.93 2.23; H4 -0.61 1.44 3.17; C5 -2.08 1.35 1.59; C6 -2.67 2.65 1.81; H7 -2.39 3.25 2.70; C8 -3.70 3.10 0.94; H9 -5.13 2.60 1.59; Al(s) -0.58 -1.09 0.05; Al(s) 0.90 1.15 0.08; Al(s) -2.99 0.49 0.02; Al(s) -1.53 2.90 -0.01; Ni(s) -3.59 2.56 -1.25; Al(s) -5.57 2.11 0.06; Al(s) -3.98 4.76 0.02"}}, "run_times": ["a search for a fragment's poses with the learned potential PET-MAD (93 atoms): 1,204 s on 16 vCPUs (Intel Xeon).", "a search for a step's saddles with the learned potential PET-MAD (93 atoms): 444 s on 16 vCPUs (AMD EPYC).", "rev-vdW-DF2 search for a saddle and its ends in our DFT code, with the learned potential PET-MAD choosing the steps (93 atoms): 1,011 s on 16 vCPUs (Intel Xeon).", "rev-vdW-DF2 relaxation of a slab in our DFT code (84 atoms): 53 s on 16 vCPUs (Intel Xeon).", "rev-vdW-DF2 single point on a slab in our DFT code, with a search for lower electronic states, 3 runs (84 to 93 atoms): 25 to 516 s each on 16 vCPUs (AMD EPYC, Intel Xeon).", "r²SCAN+rVV10 single point on a slab in our DFT code, with a search for lower electronic states, 2 runs (84 to 93 atoms): 146 to 214 s each on 16 vCPUs (AMD EPYC, Intel Xeon).", "optB88-vdW single point on a slab in our DFT code, with a search for lower electronic states, 2 runs (84 to 93 atoms): 37 to 79 s each on 16 vCPUs (AMD EPYC, Intel Xeon).", "RPBE single point on a slab in our DFT code, with a search for lower electronic states, 2 runs (84 to 93 atoms): 58 to 65 s each on 16 vCPUs (Intel Xeon).", "searches for saddles and their ends with a learned potential, and not DFT (93 atoms): 15 s on one shared H100.", "rev-vdW-DF2 force constants of an adsorbate by finite differences in our DFT code, 2 runs (93 atoms): 422 to 1,032 s each on 16 vCPUs (AMD EPYC, Intel Xeon)."]}